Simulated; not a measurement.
{"formula": "Mn3CrS8", "space_group": "R-3m", "property": "orbital make-up of the electronic states", "method": {"name": "r²SCAN+rVV10, with Löwdin's projections of the states", "program": "our DFT code", "known_error": "In our tests on 61 crystals, our DFT code and VASP agreed within 0.05 eV on a centre and 1 point on a share nine times in ten, but another choice of orbitals often changes a share by 10 to 60% of itself, and typically moves a centre by 0.1 eV, or by 0.3 for an early metal's d and 0.7 for a metal's p."}, "notes": ["Our DFT code projects the states on free atoms' orbitals, made orthogonal by Löwdin's method, and our own script averages over energy, so counts and shares are approximate.", "A shell's centre is the mean energy of the middle 80% of its filled states, over all its element's atoms, and its marks are the means around their 10% and 90% points. Its count includes its share of the bonds, so a formally empty shell has one too.", "Energies are from the Fermi level, and states are counted down to −12 eV, or −17 for Cr 3d and S 3p. A shell may have gaps between its marks, so its centre is a mean and needn't be a level. Weight in a distant band can pull a mark far out, and the centre too.", "Densities of states are of both spins, and are converged to about 5%, except beside narrow peaks and in dips. Those at the Fermi level are averaged over about 0.1 eV, so beside a steep edge they take in its tail.", "The rest of the states lies in shells that aren't named, such as most elements' outer s, or in no orbital, as between the atoms. Most metals' empty p shells aren't projected on, so their neighbours' counts and shares take in part of that weight.", "The remaining notes are on the crystal's structure and ground state.", "Without a U, r²SCAN+rVV10 can turn an insulating sulfide or selenide with moments into a metal, as r²SCAN did GaV₄S₈ in our tests, though most such metals had no gap in HSE06 either.", "r²SCAN+rVV10 can give a metal moments that are too large, or that the real one lacks, and can choose the wrong order."], "caution": "The crystal's structure or ground state is in some doubt; see the notes after the results.", "values": {"filled_shells": {"Mn 3d": {"electrons_per_atom": 5.3, "centre_eV": -3.36, "lower_mark_eV": -5.0, "upper_mark_eV": -1.6}, "Cr 3d": {"electrons_per_atom": 4.8, "centre_eV": -2.18, "lower_mark_eV": -6.0, "upper_mark_eV": -0.4}, "S 3p": {"electrons_per_atom": 4.5, "centre_eV": -3.03, "lower_mark_eV": -5.2, "upper_mark_eV": -0.9}}, "states_at_the_fermi_level_per_eV_per_atom": 0.24, "mean_states_per_eV_per_atom_in_ranges_from_the_fermi_level": {"−1.5 to 0 eV": 0.59, "−0.3 to 0 eV": 0.34, "0 to 0.3 eV": 0.24, "0 to 1.5 eV": 0.35}, "shares_at_the_fermi_level_percent": {"S 3p": 76, "Cr 3d": 15, "Mn 3d": 6, "the rest": 2}, "states_at_the_fermi_level_per_eV_per_atom_of_its_element": {"Mn 3d": 0.063, "Cr 3d": 0.45, "S 3p": 0.28}}, "structure": {"cell": {"a": 6.585, "c": 17.517}, "sites": [["Mn", "9d", 0.5, 0, 0.5], ["Cr", "3b", 0, 0, 0.5], ["S", "6c", 0, 0, 0.2435], ["S", "18h", 0.1645, 0.8355, 0.0891]], "relaxed_in": "r²SCAN+rVV10", "starting_structure": "a calculated one from the Alexandria database"}, "ground_state": {"method": "r²SCAN+rVV10", "program": "our DFT code", "energy_above_hull_meV_per_atom": 36, "magnetic_order": "antiferromagnetic", "kind_of_order_is_decided_in_this_method": false}, "notes_on_the_results": {"notes": ["Within 1.5 eV of the Fermi level the density of states, per eV and atom and averaged over about 0.1 eV, is highest (1.01) at +1.45 eV. Unaveraged, it is under 0.002, as in a gap or a very light band, from about +0.48 to +0.83 eV.", "The remaining notes are on the crystal's structure and ground state.", "The magnetic order is undecided, since the lowest states are too close to rank with confidence.", "In its magnetic order, a distortion strains the crystal by up to 1.0% and shifts atoms by up to 0.06 Å, which is averaged out in the structure that is given.", "The ground state's Fermi level lies about 0.5 eV below a gap of about 0.4 eV, with 4 holes between them for every 48 atoms."]}, "run_times": {"this_property": ["Our DFT code, r²SCAN+rVV10 single point with density of states (48 atoms, 144 k-points, 726-point k-mesh for the density of states, spin-polarised): 20 min on 16 vCPUs (AMD EPYC)."]}}